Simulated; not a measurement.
{"formula": "Sr2BiV3O11", "space_group": "P-1", "property": "point defect", "of": {"defect": "Sn on Bi's site"}, "method": {"name": "HSE06 supercell at one k-point, with the atoms held where r²SCAN left them after a search in PBEsol, and corrected for its size", "program": "VASP 6.6.1, with our DFT code for the band gap and the permittivities, and pydefect 0.10.1 for the correction"}, "notes": ["Charges from +1 to −1 were calculated, in a supercell of 68 atoms whose images lie 9.7 Å apart. There, at one mean-value k-point, away from Γ, VASP relaxed nine defect structures with PBEsol, and then, with r²SCAN, the best at each charge that the defect held. A relaxation stops, often at its first step in the second functional, once it is predicted to gain under 4 meV more in the first or 8 meV in the second, and that gain is counted. One that runs out of steps may have up to 50 meV left. The size correction (after Kumagai and Oba) uses a static permittivity of 12.8 to 20.0 by axis.", "Only the nearest neighbours are listed, so longer bonds may be left out.", "In such a compound of Bi and V, HSE06's gap may be too wide as well as too narrow, and the levels' depths err with it."], "caution": "Some of these results are doubtful; see the notes after them.", "values": {"host_band_gap_eV": 4.05, "stable_charges": null, "transition_levels": [{"charges": "+1/0", "above_valence_band_eV": 2.96, "below_conduction_band_eV": 1.08}, {"charges": "0/-1", "above_valence_band_eV": null, "below_conduction_band_eV": null}]}, "structure": {"cell": {"a": 6.984, "b": 7.009, "c": 10.225, "alpha": 98.87, "beta": 95.76, "gamma": 92.54}, "sites": [["Sr", "2i", 0.147, 0.2543, 0.4761], ["Sr", "2i", 0.1583, 0.6079, 0.8646], ["Bi", "2i", 0.3468, 0.076, 0.1406], ["V", "2i", 0.1392, 0.1114, 0.8351], ["V", "2i", 0.3423, 0.7634, 0.5391], ["V", "2i", 0.3683, 0.5769, 0.237], ["O", "2i", 0.0451, 0.0578, 0.2327], ["O", "2i", 0.084, 0.2584, 0.9726], ["O", "2i", 0.1634, 0.4655, 0.2633], ["O", "2i", 0.1861, 0.9139, 0.489], ["O", "2i", 0.2002, 0.2576, 0.7301], ["O", "2i", 0.1998, 0.6041, 0.5986], ["O", "2i", 0.3276, 0.7493, 0.1375], ["O", "2i", 0.3285, 0.9719, 0.8927], ["O", "2i", 0.4686, 0.1264, 0.3506], ["O", "2i", 0.4734, 0.6596, 0.4055], ["O", "2i", 0.4926, 0.4026, 0.1561]], "relaxed_in": "r²SCAN", "starting_structure": "a calculated one from the Materials Project"}, "ground_state": {"method": "r²SCAN", "program": "our DFT code", "energy_above_hull_meV_per_atom": 0, "magnetic_order": "none"}, "notes_on_the_results": {"notes": ["VASP then ran HSE06 on four of the defect's structures and on the perfect cell, with the atoms held. Those are the states that were stable in r²SCAN or might become so, and the hybrid hasn't tested any other charge. The valence-band top is the perfect cell's highest level, moved by r²SCAN's step from its k-point to the true top, and the gap of 4.0 eV is HSE06's by our DFT code. These values leave out spin–orbit coupling, which narrows the ground state's gap by 0.09 eV.", "The study in r²SCAN has these doubts. At a charge of −1, but for the move of the conduction-band bottom to HSE06's, electrons are bound hardly more deeply than in the perfect crystal, if at all, and may lie on the host. So that charge isn't counted. Whether a charge more negative than +1 is stable isn't known, since that turns on an energy that this method can't give. The hybrid ran only on its structures, so a level beside a charge of −1 isn't settled here either.", "As the Fermi level rises through the gap, the defect's charge seems to go from +1 to 0, then −1. (+1/0) lies 2.96 eV above the valence-band top and 1.08 eV below the conduction-band bottom. (0/−1) isn't settled, and came out 3.15 eV above the valence-band top and 0.90 eV below the conduction-band bottom.", "Counting from the valence-band top, the study from r²SCAN's energies, in the same gap, has (+1/−1) at 3.00 eV. Not all of that study's levels are settled.", "At a charge of −1, it has 6 O at 2.19 to 2.61 Å, where Bi had 6 O at 2.20 to 2.52 Å. At a charge of 0, with one unpaired electron and 88% of the atoms' spin on one V, it has 6 O at 2.04 to 2.12 Å, where Bi had 6 O at 2.20 to 2.52 Å, and lies 0.3 Å off the site. At a charge of +1, it has 6 O at 2.03 to 2.12 Å, where Bi had 6 O at 2.20 to 2.52 Å, and lies 0.3 Å off the site.", "At a charge of 0, HSE06 leaves a force of 0.8 eV/Å, net of any in the perfect cell, on an atom, so that state might gain up to some tenths of an eV by relaxing.", "The remaining notes are on the crystal's structure and ground state.", "Without spin–orbit coupling, a wide gap in r²SCAN of an oxide of Bi is typically within about 10% of the measured edge of absorption."], "on_the_method": {"known_error": "Twenty donors' levels were 0.13 eV from measured ones on average, but the eight deeper than 0.1 eV were 0.3 off and the worst 1.2."}}, "run_times": {"this_property": ["Our DFT code, r²SCAN single point (34 atoms, 24 k-points): 10 s on 16 vCPUs (AMD EPYC).", "Our DFT code, HSE06 single point with band energies (34 atoms, 12 k-points, bands at 2 k-points): 3.6 min on 16 vCPUs (AMD EPYC).", "Our DFT code, r²SCAN single point with band energies (34 atoms, 40 k-points, bands at 4 k-points): 15 s on 16 vCPUs (AMD EPYC).", "Our DFT code, r²SCAN DFPT Γ-point phonons, permittivity and Born charges with their ground state (34 atoms, 24 k-points, further k-points of its own for the field's response): 2.3 min on 16 vCPUs (Intel Xeon).", "pydefect, finite-size charge corrections, 18 runs: 2 to 5 s each on 4 vCPUs, summing to 59 s.", "Its runs, timed or not, include those on the perfect crystal, and the semilocal search for the defect's structures."]}}